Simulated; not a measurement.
{"formula": "Ba5Er2Al2ZrO13", "space_group": "P6_3/mmc", "property": "orbital make-up of the electronic states", "method": {"name": "r²SCAN, with Löwdin's projections of the states", "program": "our DFT code", "known_error": "In our tests on 61 crystals, our DFT code and VASP agreed within 0.05 eV on a centre and 1 point on a share nine times in ten, but another choice of orbitals often changes a share by 10 to 60% of itself, and typically moves a centre by 0.1 eV, or by 0.3 for an early metal's d and 0.7 for a metal's p."}, "notes": ["Our DFT code projects the states on free atoms' orbitals, made orthogonal by Löwdin's method, and our own script averages over energy, so counts and shares are approximate.", "A shell's centre is the mean energy of the middle 80% of its filled states, over all its element's atoms, and its marks are the means around their 10% and 90% points. Its count includes its share of the bonds, so a formally empty shell has one too.", "What a shell has below the lowest energy that is counted, as in the 2s bands of N, O and F, is left out, so its count can be short.", "Energies are from the valence-band top, and states are counted down to −12 eV, or −17 for Ba 5p. A shell may have gaps between its marks, so its centre is a mean and needn't be a level. Weight in a distant band can pull a mark far out, and the centre too.", "The shares of the highest filled and the lowest empty state are means over any states that are degenerate with them. Those within 0.3 eV can differ, since a flatter band nearby can outweigh that state.", "The empty d shell of Ba is projected on for the shares, and not for the counts.", "The d shells of Ba and Er are wide enough to take in part of the neighbours' states, so their weight in the filled states can be too high.", "These states are calculated without spin–orbit coupling, which would split Ba 5p.", "The remaining notes are on the crystal's structure and ground state.", "Er is calculated as trivalent, with its 4f electrons held in the core, so their moment and levels are left out. Its PAW file is pslibrary's, regenerated with an added f projector that was set by agreement with VASP.", "The gap in r²SCAN is usually too narrow, but the 4f levels that are left out, above all Pr's and Tb's, can really lie inside a wide gap, and make the real one narrower still."], "caution": "Some of these results are doubtful; see the notes after them.", "structure": {"cell": {"a": 5.951, "c": 24.916}, "sites": [["Ba", "2c", "1/3", "2/3", 0.25], ["Ba", "4e", 0, 0, 0.1374], ["Ba", "4f", "1/3", "2/3", 0.5417], ["Er", "4f", "1/3", "2/3", 0.1037], ["Al", "4f", "1/3", "2/3", 0.6808], ["Zr", "2a", 0, 0, 0], ["O", "2d", "1/3", "2/3", 0.75], ["O", "12k", 0.1627, 0.3254, 0.0503], ["O", "12k", 0.4949, 0.9898, 0.658]], "relaxed_in": "r²SCAN", "starting_structure": "a measured one from the Crystallography Open Database"}, "values": {"filled_shells": {"Ba 5p": {"electrons_per_atom": 5.9, "centre_eV": -11.11, "lower_mark_eV": -11.7, "upper_mark_eV": -10.6}, "Er 5d": {"electrons_per_atom": 1.4, "centre_eV": -2.26, "lower_mark_eV": -5.5, "upper_mark_eV": -1.1}, "Al 3p": {"electrons_per_atom": 0.8, "centre_eV": -2.73, "lower_mark_eV": -5.6, "upper_mark_eV": -1.4}, "Zr 4d": {"electrons_per_atom": 1.9, "centre_eV": -2.44, "lower_mark_eV": -4.0, "upper_mark_eV": -1.7}, "O 2p": {"electrons_per_atom": 5.2, "centre_eV": -1.57, "lower_mark_eV": -3.2, "upper_mark_eV": -0.4}}, "shares_within_0.3_eV_of_the_valence_band_top_percent": {"O 2p": 96, "Ba 5d": 2, "the rest": 2}, "shares_within_0.3_eV_of_the_conduction_band_bottom_percent": {"Ba 5d": 37, "O 2p": 8, "Al 3p": 2, "the rest": 52}, "shares_of_the_highest_filled_state_percent": {"O 2p": 99, "the rest": 1}, "shares_of_the_lowest_empty_state_percent": {"Ba 5d": 34, "O 2p": 5, "Al 3p": 1, "the rest": 58}}, "ground_state": {"method": "r²SCAN", "program": "our DFT code", "energy_above_hull_meV_per_atom": 10, "magnetic_order_without_4f_moments": "none"}, "notes_on_the_results": {"notes": ["The highest energy at which Ba 5p holds most of the states is −10.65 eV, and the next band begins 5.65 eV above that.", "The rest of the states lies in shells that aren't named, such as most elements' outer s, or in no orbital, as between the atoms. At the conduction-band bottom it is so large that the named shells are a poor description. Most metals' empty p shells aren't projected on, so their neighbours' counts and shares take in part of that weight."]}, "run_times": {"this_property": ["Our DFT code, r²SCAN single point with density of states, 2 runs (46 atoms, 75 k-points, 363-point k-mesh for the density of states): 87 s to 2.1 min each on 16 vCPUs (AMD EPYC).", "Of these, the runs added for the analysis of the shells (methods run: r²SCAN) used 23 vCPU-minutes.", "Of these, the runs added for the analysis of the band edges (methods run: r²SCAN) used 33 vCPU-minutes.", "A calculation may also rest on runs that weren't added for it."]}}